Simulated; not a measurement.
{"material": "amorphous SiO₂/largely crystalline HfO₂ with an oxide layer of 75% Ti and 25% Ga", "family": "dipole layers between amorphous silica and largely crystalline hafnia", "design": {"dopant": "Ga", "codopant": "Ti", "share": 75}, "added_cations_1e14_per_cm2": {"Ga": 1.81, "Ti": 5.44}, "method": "Learned potentials made this structure. NEP89 quenched the two films, and PET-MAD relaxed them, and then, with every mass set to 25 u, melted the middle of the stack at 5000 K, held it at 3200 K for 4.5 ps, cooled it to 1400 K in 9 ps and then to 100 K, and relaxed it. r²SCAN at 500 eV (PAW, Γ point, dipole correction) then relaxed it for up to 12 steps, towards 0.12 eV/Å. Atoms tagged 0 stayed where the potentials put them, and those tagged 2 moved as one body. The undoped stacks' and crystalline oxides' values were calculated beforehand in the DFT code, with the same PAW files. A threshold shift is the vacuum step of a blank, which is the same stack with a layer of HfO₂, less this stack's.", "check_against_measurements": "This method missed its check: for six elements, differences between mean shifts were 0.32 V off, where 0.25 was allowed and predicting no change gives 0.44. That supports a large change's direction, and not its size. The other quantities are unchecked. No measured shift was compared for Ga. Measured with Ti alone, in other stacks: about +0.25 V for 1 nm of its oxide (Maeng et al., Applied Physics Letters 96, 082905, 2010).", "limits": "There is no silicon channel, gate metal or fixed charge, and the layer was put at the interface by hand. The potentials have no explicit long-range electrostatics. PET-MAD's energies favour large dipoles more than r²SCAN's do, so it probably exaggerates differences between layers. The slab's free faces can set its gap. The melt's height is fixed by an assumed volume for each oxide, which the added thickness mostly repeats.", "note": "This is one small glass. Its step scatters from glass to glass by 0.6 to 1.2 V, depending on the layer, so only the mean of many is a prediction. A state's shares are as the DFT code divides it among the atoms, and another division would give other shares.", "zero_of_the_shifts": "The blank only adds HfO₂ to HfO₂, which should shift nothing, yet its vacuum step lies 0.26 ± 0.05 V from that of the stack with no layer, for an unknown cause. So the zero of these shifts is unsure by about that much, and those from the blank were mostly more negative than the measured ones.", "threshold_shift_of_all_cells_V": {"mean": 0.003, "standard_error": 0.065, "cells": 126, "mean_from_the_stack_with_no_layer": 0.259}, "r2SCAN": {"vacuum_step_hafnia_less_silica_eV": -1.71, "slab_gap_eV": 3.494, "highest_filled_state_shares": {"O": 0.95, "Si": 0.0, "Hf": 0.04, "Ti": 0.0, "Ga": 0.0}, "lowest_empty_state_shares": {"O": 0.19, "Si": 0.0, "Hf": 0.02, "Ti": 0.78, "Ga": 0.0}, "threshold_shift_V": 0.655, "largest_force_left_eV_per_angstrom": 0.099, "dopants": {"Ga": {"effective_coordination_number": 3.33, "oxygen_bond_angstrom": 1.789, "share_of_its_oxygens_on_Si": 0.57, "share_of_its_oxygens_on_Hf": 0.29}, "Ti": {"effective_coordination_number": 4.2, "oxygen_bond_angstrom": 1.847, "share_of_its_oxygens_on_Si": 0.19, "share_of_its_oxygens_on_Hf": 0.62}}, "Si_O_Si_bridges": 44, "oxygens_on_one_Si": 8, "O_O_bonds": 0}, "structure_from_the_learned_potentials": {"cell_angstrom": [10.5, 10.5, 29.0], "elements": "O Si O O O Si Si Si Si O O Si O O Si O O Si O O O Si O O O O O Si Si Si O O O O O Si O Si O Si O O O Si Si O O O Si Si O O Si O Si O O O O O O Si O O Si O O O O O O Si Hf O O Hf O Hf O Hf O O Hf O Hf O O O O O Hf Hf Hf O O Hf O O O Hf O Hf O Hf O O O O Hf Hf Hf Hf O Hf O O O Hf O O O O O Hf O Hf O O O O Hf O O O O Hf O O O O O Hf O O O O Ti Ti Ga O O O O Ti O O Ti O O O Ga O Ti O O O Ti", "tags": "00010110100001111010110111100011010001011100000110011110100001100101011122221121112222111111222122112222111122111222211221212211111221112122221111111111111111111111111", "positions_angstrom": [[9.705, 2.914, 5.352], [5.353, 4.503, 6.763], [2.316, 9.972, 5.877], [6.189, 3.628, 10.609], [0.91, 6.389, 7.693], [9.074, 5.957, 12.087], [6.85, 9.724, 10.934], [0.956, 6.766, 6.093], [1.394, 7.148, 11.688], [6.154, 0.969, 7.958], [7.594, 1.298, 5.79], [10.492, 2.656, 8.502], [0.578, 3.699, 7.407], [7.575, 8.78, 9.844], [4.866, 2.74, 10.914], [1.434, 7.274, 10.06], [2.324, 10.158, 10.281], [9.18, 1.547, 6.129], [5.516, 10.208, 10.153], [6.654, 5.392, 6.384], [1.182, 3.729, 11.787], [2.624, 9.73, 11.836], [1.204, 1.643, 8.88], [9.917, 1.847, 12.129], [8.189, 6.313, 13.39], [7.884, 0.437, 11.271], [9.123, 4.336, 12.067], [7.882, 5.614, 7.389], [3.874, 9.891, 6.413], [2.011, 6.292, 8.878], [0.067, 6.522, 12.355], [6.273, 6.295, 9.956], [5.508, 2.968, 6.246], [2.538, 6.016, 12.003], [10.183, 0.298, 5.779], [0.75, 9.684, 6.342], [4.953, 0.424, 5.711], [7.608, 7.21, 9.645], [9.308, 1.839, 7.727], [2.418, 4.592, 11.22], [10.292, 10.383, 10.415], [3.746, 3.754, 11.463], [0.666, 5.363, 5.27], [6.073, 1.426, 6.393], [3.725, 6.947, 6.576], [9.153, 5.271, 6.544], [5.13, 4.514, 8.384], [2.218, 4.863, 9.616], [10.167, 3.28, 11.454], [10.303, 4.247, 6.086], [4.221, 5.457, 6.118], [9.934, 3.295, 9.855], [1.036, 0.064, 9.356], [9.62, 9.925, 13.061], [6.31, 4.741, 9.462], [3.804, 10.355, 7.978], [5.644, 5.251, 16.239], [2.442, 7.147, 5.64], [4.506, 8.368, 6.338], [0.769, 9.697, 7.976], [0.193, 8.203, 5.876], [9.393, 9.433, 14.598], [6.689, 8.867, 12.271], [7.91, 7.113, 8.04], [4.909, 0.551, 8.927], [1.511, 8.628, 12.312], [7.689, 4.542, 8.61], [4.339, 1.912, 9.632], [3.37, 6.848, 8.172], [3.993, 8.959, 12.047], [8.7, 6.559, 10.644], [9.438, 0.358, 11.722], [0.897, 6.58, 23.291], [0.889, 2.577, 21.723], [0.897, 5.103, 21.907], [4.395, 1.326, 23.304], [0.936, 1.131, 18.194], [0.675, 2.518, 19.645], [2.646, 5.429, 23.723], [9.557, 5.298, 18.31], [5.97, 0.305, 16.887], [2.528, 7.953, 15.875], [6.144, 3.989, 22.197], [6.147, 0.177, 23.73], [0.893, 1.322, 23.303], [7.893, 10.356, 21.909], [4.705, 8.4, 17.86], [0.177, 2.451, 15.629], [4.038, 0.59, 18.878], [9.733, 9.066, 20.061], [8.858, 2.913, 16.212], [4.579, 2.378, 19.512], [7.895, 6.578, 23.294], [4.392, 7.826, 21.716], [0.895, 10.358, 21.902], [4.285, 7.053, 16.283], [2.644, 2.619, 23.678], [7.89, 2.579, 21.718], [9.601, 6.597, 19.81], [7.936, 2.401, 19.53], [6.147, 7.869, 23.671], [7.894, 1.327, 23.302], [4.396, 10.354, 21.915], [2.645, 3.987, 22.202], [9.581, 3.827, 20.05], [7.486, 2.077, 15.088], [2.657, 8.801, 20.075], [6.154, 6.507, 19.818], [6.145, 9.24, 22.199], [9.644, 9.243, 22.188], [4.255, 7.452, 19.669], [2.309, 4.981, 18.139], [9.969, 7.933, 14.992], [4.396, 6.573, 23.298], [2.639, 7.872, 23.669], [9.637, 2.623, 23.68], [7.891, 7.828, 21.709], [0.946, 7.701, 19.577], [9.28, 5.001, 16.059], [9.646, 5.434, 23.721], [4.394, 5.102, 21.908], [0.725, 8.995, 17.925], [9.645, 7.874, 23.659], [6.243, 5.107, 18.31], [4.392, 2.575, 21.718], [2.644, 9.24, 22.194], [2.651, 3.416, 19.824], [5.202, 0.019, 14.211], [7.895, 9.313, 18.254], [5.989, 9.014, 20.064], [9.627, 10.312, 18.401], [9.646, 0.179, 23.719], [6.145, 5.427, 23.722], [9.578, 1.214, 19.956], [4.167, 2.742, 14.708], [7.822, 7.775, 19.557], [2.64, 0.177, 23.722], [6.212, 3.752, 20.031], [7.894, 5.106, 21.906], [0.897, 7.828, 21.705], [6.142, 2.62, 23.673], [9.643, 3.991, 22.202], [6.347, 1.19, 19.522], [5.15, 3.302, 17.788], [2.444, 6.275, 19.795], [0.802, 6.314, 17.89], [5.544, 10.143, 18.547], [4.334, 3.884, 16.135], [9.118, 6.35, 14.913], [8.65, 1.504, 17.652], [2.614, 0.57, 12.801], [3.077, 5.3, 16.161], [2.351, 0.284, 15.973], [1.376, 9.245, 16.209], [4.27, 5.872, 18.273], [5.185, 7.645, 14.71], [4.105, 1.337, 13.541], [7.839, 6.421, 17.959], [2.814, 3.048, 17.098], [10.262, 10.23, 15.729], [5.246, 8.717, 13.306], [7.964, 3.846, 17.988], [1.562, 1.818, 16.596], [0.545, 3.791, 18.064], [7.829, 9.601, 14.98], [5.169, 1.773, 12.171], [6.683, 0.453, 15.306]]}, "structure_after_r2SCAN": {"cell_angstrom": [10.5, 10.5, 29.0], "elements": "O Si O O O Si Si Si Si O O Si O O Si O O Si O O O Si O O O O O Si Si Si O O O O O Si O Si O Si O O O Si Si O O O Si Si O O Si O Si O O O O O O Si O O Si O O O O O O Si Hf O O Hf O Hf O Hf O O Hf O Hf O O O O O Hf Hf Hf O O Hf O O O Hf O Hf O Hf O O O O Hf Hf Hf Hf O Hf O O O Hf O O O O O Hf O Hf O O O O Hf O O O O Hf O O O O O Hf O O O O Ti Ti Ga O O O O Ti O O Ti O O O Ga O Ti O O O Ti", "tags": "00010110100001111010110111100011010001011100000110011110100001100101011122221121112222111111222122112222111122111222211221212211111221112122221111111111111111111111111", "positions_angstrom": [[9.705, 2.914, 5.352], [5.353, 4.503, 6.763], [2.316, 9.972, 5.877], [6.169, 3.648, 10.616], [0.91, 6.389, 7.693], [9.06, 5.986, 12.03], [6.841, 9.761, 10.903], [0.956, 6.766, 6.093], [1.373, 7.15, 11.689], [6.154, 0.969, 7.958], [7.594, 1.298, 5.79], [10.492, 2.656, 8.502], [0.578, 3.699, 7.407], [7.583, 8.786, 9.858], [4.854, 2.749, 10.897], [1.412, 7.258, 10.062], [2.299, 10.136, 10.237], [9.18, 1.547, 6.129], [5.488, 10.184, 10.135], [6.654, 5.392, 6.384], [1.156, 3.755, 11.78], [2.577, 9.729, 11.789], [1.204, 1.643, 8.88], [9.884, 1.88, 12.097], [8.084, 6.401, 13.243], [7.847, 0.511, 11.17], [9.094, 4.367, 12.046], [7.882, 5.614, 7.389], [3.874, 9.891, 6.413], [2.011, 6.292, 8.878], [0.045, 6.529, 12.37], [6.296, 6.299, 9.971], [5.508, 2.968, 6.246], [2.523, 6.021, 12.007], [10.183, 0.298, 5.779], [0.75, 9.684, 6.342], [4.953, 0.424, 5.711], [7.619, 7.222, 9.635], [9.308, 1.839, 7.727], [2.405, 4.6, 11.218], [10.262, 10.411, 10.38], [3.714, 3.729, 11.478], [0.666, 5.363, 5.27], [6.073, 1.426, 6.393], [3.725, 6.947, 6.576], [9.153, 5.271, 6.544], [5.13, 4.514, 8.384], [2.231, 4.866, 9.615], [10.144, 3.314, 11.437], [10.303, 4.247, 6.086], [4.221, 5.457, 6.118], [9.928, 3.324, 9.837], [1.017, 0.07, 9.338], [9.511, 9.977, 12.987], [6.311, 4.748, 9.461], [3.804, 10.355, 7.978], [5.382, 5.409, 16.098], [2.442, 7.147, 5.64], [4.506, 8.368, 6.338], [0.769, 9.697, 7.976], [0.193, 8.203, 5.876], [9.187, 9.579, 14.523], [6.672, 8.974, 12.277], [7.91, 7.113, 8.04], [4.909, 0.551, 8.927], [1.465, 8.64, 12.293], [7.689, 4.542, 8.61], [4.338, 1.919, 9.614], [3.37, 6.848, 8.172], [3.942, 8.954, 11.988], [8.762, 6.564, 10.565], [9.387, 0.413, 11.653], [0.616, 6.774, 23.12], [0.608, 2.771, 21.552], [0.616, 5.297, 21.736], [4.114, 1.52, 23.132], [0.695, 1.317, 18.037], [0.396, 2.698, 19.474], [2.366, 5.623, 23.552], [9.287, 5.472, 18.172], [5.73, 0.569, 16.785], [2.303, 8.119, 15.672], [5.864, 4.183, 22.026], [5.866, 0.371, 23.559], [0.612, 1.516, 23.132], [7.612, 10.55, 21.738], [4.425, 8.601, 17.699], [-0.078, 2.613, 15.473], [3.736, 0.793, 18.721], [9.475, 9.259, 19.889], [8.613, 3.087, 16.068], [4.296, 2.566, 19.366], [7.614, 6.772, 23.123], [4.111, 8.02, 21.545], [0.614, 10.552, 21.731], [4.038, 7.22, 16.144], [2.363, 2.813, 23.506], [7.609, 2.773, 21.546], [9.324, 6.79, 19.656], [7.655, 2.572, 19.366], [5.867, 8.063, 23.5], [7.613, 1.521, 23.13], [4.115, 10.548, 21.743], [2.364, 4.181, 22.03], [9.291, 4.011, 19.883], [7.269, 2.264, 14.911], [2.385, 8.993, 19.909], [5.882, 6.702, 19.654], [5.864, 9.434, 22.028], [9.363, 9.437, 22.016], [3.982, 7.643, 19.506], [2.038, 5.163, 17.971], [9.74, 8.088, 14.942], [4.115, 6.767, 23.127], [2.358, 8.066, 23.497], [9.356, 2.817, 23.508], [7.61, 8.023, 21.538], [0.678, 7.878, 19.419], [9.039, 5.159, 15.948], [9.365, 5.628, 23.55], [4.113, 5.296, 21.737], [0.504, 9.174, 17.782], [9.364, 8.068, 23.487], [5.97, 5.288, 18.155], [4.111, 2.769, 21.547], [2.363, 9.434, 22.022], [2.378, 3.612, 19.654], [5.016, 0.121, 14.17], [7.663, 9.485, 18.069], [5.721, 9.212, 19.889], [9.386, 10.486, 18.221], [9.365, 0.373, 23.548], [5.864, 5.621, 23.551], [9.304, 1.399, 19.779], [3.973, 2.857, 14.585], [7.555, 7.966, 19.379], [2.36, 0.371, 23.551], [5.93, 3.943, 19.867], [7.614, 5.3, 21.735], [0.616, 8.022, 21.534], [5.861, 2.814, 23.501], [9.362, 4.185, 22.031], [6.056, 1.381, 19.376], [4.862, 3.486, 17.645], [2.18, 6.46, 19.631], [0.528, 6.491, 17.738], [5.235, 10.344, 18.393], [4.072, 4.042, 15.989], [8.931, 6.501, 14.801], [8.393, 1.675, 17.48], [2.52, 0.592, 12.712], [2.815, 5.472, 16.017], [2.135, 0.44, 15.841], [1.172, 9.407, 16.079], [4.003, 6.069, 18.119], [5.089, 7.797, 14.671], [3.964, 1.434, 13.442], [7.572, 6.598, 17.802], [2.537, 3.223, 16.931], [10.036, 10.4, 15.651], [5.196, 8.843, 13.257], [7.68, 4.012, 17.827], [1.314, 1.974, 16.428], [0.27, 3.971, 17.912], [7.625, 9.779, 14.88], [5.154, 1.756, 12.132], [6.496, 0.646, 15.218]]}, "run_times": ["melt and quench of 2 cells with the learned potential PET-MAD, 64 runs (167 atoms): 2,525 to 5,817 s each on 4 vCPUs (AMD EPYC, Intel Xeon).", "r²SCAN relaxation, 128 runs (167 atoms): 104 to 1,191 s each on 16 vCPUs (AMD EPYC, Intel Xeon).", "HSE06 single point, 4 runs (167 atoms): 773 to 1,158 s each on 16 vCPUs (Intel Xeon)."]}